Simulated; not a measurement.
{"material": "amorphous As₃₁Ge₂₇Te₄₂", "nominal_atomic_percent": {"As": 31.0, "Ge": 27.0, "Te": 42.0}, "how_its_cells_were_made": "A learned potential (a NEP) cooled 6 melts of about 100 atoms (starting temperature 1200 K) at 0.7 K/ps, under 0.3 GPa, and another, PET-MAD, annealed them. VASP, in r²SCAN+rVV10 without spin, then relaxed each glass's atoms and volume at 0 K. The melts were cooled under a load, which was chosen to bring six trial glasses near their measured densities. So fast a quench leaves more disorder than a real glass has, and the composition may really crystallise or unmix.", "cell": "Number 4 of 6. One cell's values scatter about the glass's.", "atoms_in_the_cell": {"As": 32, "Ge": 28, "Te": 43}, "structure": {"method": "A learned potential's quench, last relaxed in r²SCAN+rVV10 by our DFT code.", "cubic_cell_side_angstrom": 14.683, "positions_angstrom": {"As": [[5.97, 6.42, 4.8], [0.87, 9.52, 7.75], [7.75, 3.92, 8.42], [13.7, 14.49, 6.67], [7.73, 6.33, 9.12], [1.57, 6.05, 0.94], [1.32, 3.62, 1.05], [2.27, 11.26, 2.77], [4.29, 3.91, 1.9], [7.27, 5.52, 11.44], [14.46, 1.95, 7.75], [4.16, 14.41, 4.21], [13.0, 6.25, 6.98], [3.85, 13.09, 2.12], [6.83, 12.18, 6.89], [7.48, 6.05, 0.9], [5.18, 8.95, 7.72], [7.09, 3.15, 10.7], [2.34, 0.65, 13.33], [9.0, 12.67, 1.85], [5.47, 3.58, 7.56], [10.82, 4.32, 2.63], [5.52, 6.55, 8.13], [12.06, 7.27, 4.95], [11.44, 14.64, 5.7], [10.15, 13.47, 8.37], [13.12, 1.54, 9.79], [9.64, 11.46, 3.96], [9.61, 5.47, 12.24], [13.83, 11.1, 5.56], [4.78, 3.6, 13.28], [6.57, 2.87, 1.53]], "Ge": [[1.72, 6.75, 13.23], [0.53, 12.49, 3.97], [7.74, 8.5, 0.87], [11.85, 12.41, 4.64], [11.04, 6.88, 8.58], [4.52, 0.16, 9.21], [0.67, 7.11, 6.98], [10.93, 2.38, 9.05], [4.66, 3.76, 10.81], [11.63, 4.1, 0.3], [4.55, 12.61, 5.93], [12.24, 0.93, 3.34], [4.01, 9.63, 11.15], [12.98, 12.01, 12.75], [9.28, 6.25, 2.56], [4.79, 1.12, 13.27], [2.08, 10.39, 14.22], [2.35, 3.16, 13.52], [13.92, 6.69, 1.36], [13.2, 3.75, 6.53], [10.06, 12.07, 14.29], [13.85, 8.95, 4.26], [12.58, 14.0, 8.81], [13.35, 9.81, 8.89], [12.81, 5.57, 3.3], [3.67, 6.02, 9.88], [5.52, 6.01, 2.39], [5.73, 4.04, 5.19]], "Te": [[9.63, 3.21, 13.51], [9.96, 11.26, 9.86], [12.44, 6.33, 13.96], [7.32, 9.69, 6.26], [3.4, 10.46, 5.0], [10.2, 8.6, 1.81], [1.66, 0.01, 4.9], [11.33, 4.67, 10.35], [2.17, 0.32, 1.32], [3.35, 3.64, 4.31], [1.06, 4.67, 11.79], [0.32, 12.5, 14.27], [10.68, 3.11, 6.54], [14.34, 3.68, 4.22], [13.89, 9.26, 1.67], [1.32, 7.5, 4.51], [8.16, 13.4, 4.98], [11.41, 10.03, 13.38], [7.42, 2.45, 3.96], [13.09, 13.14, 2.41], [9.16, 0.71, 9.92], [8.56, 6.47, 5.08], [7.76, 9.03, 12.99], [3.22, 12.82, 8.2], [11.45, 14.04, 13.24], [13.66, 2.42, 0.28], [3.15, 11.77, 12.18], [2.85, 1.95, 9.99], [13.97, 12.12, 10.18], [0.19, 8.85, 13.03], [11.06, 10.12, 7.59], [9.87, 0.45, 2.04], [5.93, 1.02, 7.18], [3.97, 8.03, 1.81], [12.78, 7.83, 10.45], [6.22, 9.99, 9.85], [6.24, 0.38, 0.65], [2.13, 8.38, 9.78], [1.98, 5.07, 7.88], [4.23, 7.6, 12.86], [6.08, 9.74, 2.41], [5.96, 14.41, 11.37], [7.67, 11.74, 13.1]]}}, "density": {"method": "The volume that VASP's r²SCAN+rVV10 gave after the learned potential's quench.", "known_error": "It was about 4% under the measured density in 32 chalcogenide glasses and films.", "g_per_cm3": 5.2}, "thermal_conductivity": {"method": "Calculated by the harmonic theory of Allen and Feldman, in r²SCAN+rVV10 without spin, by our plane-wave PAW DFT code. That relaxed the cell's atoms again at its volume, to 0.003 eV/Å, and found its force constants by perturbation theory, at 300 eV and Γ. They were interpolated to 4×4×4 wavevectors. The long-ranged forces of the Born charges are left out in this cell, where the filled and empty levels at that k-point, which may be a defect's, lie within 0.5 eV, and the levels there are smeared by 0.05 eV. A mode's diffusivity sums its couplings to the others by the heat flux, and we gave that sum's delta function a Gaussian's standard deviation of 0.38 meV, which is four spacings of the lower half of the modes. The modes have Bose–Einstein statistics, and the structure is frozen at every temperature. Anharmonicity, the long free paths of sound waves, any electrons' heat and a film's interfaces are left out.", "known_error": "It usually reads low, and it failed its check on changes. For about 35 chalcogenide glasses and films at room temperature, it gave a median of about 0.75 of the measured value, and 0.6 to 1.15 for eight in ten. Most bulk selenides read about 0.7, as did Ge₂Sb₂Te₅, the best-measured film, while one laboratory's films and two Te-rich glasses mostly read high. It followed the changes among bulk Ge–Ga–Se glasses, but among like tellurides it did worse than assuming none. Other temperatures are unchecked, and many such glasses soften or crystallise below 600 K.", "at_300_k_w_per_m_k": 0.137, "along_x_y_and_z_at_300_k_w_per_m_k": [0.128, 0.133, 0.15], "by_temperature_w_per_m_k": {"100 K": 0.126, "150 K": 0.132, "200 K": 0.135, "250 K": 0.136, "300 K": 0.137, "400 K": 0.138, "500 K": 0.138, "600 K": 0.138}}, "run_times": ["r²SCAN+rVV10 relaxation, perturbation theory and Allen–Feldman sums in our DFT code (103 atoms): 2,606 s on 16 vCPUs (AMD EPYC)."]}